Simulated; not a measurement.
{"formula": "LiCa2C3H", "space_group": "P4/mbm", "property": "phonon spectrum", "method": {"name": "harmonic phonons by finite displacements in r²SCAN", "program": "Our DFT code for the forces and phonopy 4.13 for the interpolation, with our own scripts for the force constants and sums", "known_error": "In our tests of r²SCAN, 11 of 136 crystals with a measured structure had an imaginary mode, and in 7 crystals whose lowest mode was at 20i to 73i cm⁻¹, VASP's lay within 9 cm⁻¹ of it."}, "notes": ["The force constants are from frozen waves at 7 distinct wavevectors, on a superlattice that is at least 14 Å across.", "The LO–TO splitting is from Born charges and ε∞ found by perturbation theory in our DFT code with r²SCAN.", "The optical frequencies at Γ are without the shift of the longitudinal modes.", "The zone's boundary is listed only where a wave doubles the cell.", "The dispersion's lines are in the reciprocal axes of the conventional cell, and run from Γ up to the wave that doubles the primitive cell. A point with * is interpolated, which is least sure for the lowest branches, and can make a real mode imaginary. At ζ = 0 the longitudinal modes have their shift for that direction.", "A negative frequency is an imaginary one.", "The remaining notes are on the crystal's structure and ground state.", "The gap in r²SCAN is typically 20 to 30% too narrow, by our tests."], "caution": "Some of these results are doubtful; see the notes after them.", "values": {"has_imaginary_modes": true, "most_imaginary_frequency_cm-1": -61, "most_imaginary_at": "M", "highest_frequency_cm-1": 1810, "optical_frequencies_at_gamma_cm-1": [87, 87, 138, 158, 158, 160, 160, 174, 179, 194, 224, 250, 250, 256, 256, 278, 278, 291, 301, 315, 320, 320, 337, 397, 417, 661, 661, 673, 675, 732, 732, 810, 810, 1103, 1106, 1191, 1192, 1762, 1762], "highest_longitudinal_frequency_at_gamma_cm-1": 1810, "frequencies_at_zone_boundary_cm-1": {"M": [-61, -61, 119, 119, 120, 120, 136, 136, 149, 149, 174, 174, 220, 220, 248, 248, 283, 283, 292, 292, 298, 298, 304, 304, 317, 317, 412, 412, 663, 663, 674, 674, 758, 758, 881, 881, 1107, 1107, 1194, 1194, 1782, 1782], "A": [34, 34, 151, 151, 162, 162, 168, 168, 189, 189, 210, 210, 220, 220, 222, 222, 274, 274, 313, 313, 342, 342, 349, 349, 361, 361, 498, 498, 666, 666, 686, 686, 737, 737, 816, 816, 1108, 1108, 1188, 1188, 1726, 1726], "Z": [34, 34, 132, 151, 151, 166, 166, 174, 188, 196, 226, 226, 232, 234, 239, 239, 247, 268, 268, 293, 319, 319, 327, 327, 354, 387, 483, 503, 666, 666, 686, 691, 752, 752, 811, 811, 1118, 1142, 1186, 1189, 1720, 1720], "R": [85, 85, 116, 116, 145, 145, 174, 174, 208, 208, 220, 220, 227, 227, 228, 228, 275, 275, 293, 293, 329, 329, 332, 332, 369, 369, 493, 493, 666, 666, 687, 687, 782, 782, 783, 783, 1118, 1118, 1188, 1188, 1724, 1724], "X": [91, 91, 103, 103, 125, 125, 142, 142, 157, 157, 181, 181, 212, 212, 237, 237, 240, 240, 284, 284, 299, 299, 318, 318, 358, 358, 410, 410, 662, 662, 674, 674, 773, 773, 833, 833, 1106, 1106, 1191, 1191, 1789, 1789]}, "dispersion_cm-1": {"(ζ, 0, 0)": {"ζ = 0": [0, 0, 0, 87, 138, 144, 158, 158, 160, 168, 174, 179, 194, 224, 250, 250, 256, 258, 278, 291, 301, 315, 320, 320, 337, 357, 397, 417, 661, 661, 673, 675, 732, 791, 810, 851, 1103, 1106, 1191, 1192, 1762, 1810], "ζ = 1/4*": [45, 70, 84, 98, 123, 134, 146, 147, 167, 173, 174, 180, 182, 226, 245, 246, 251, 266, 270, 288, 294, 301, 317, 327, 348, 358, 402, 416, 661, 661, 673, 675, 747, 788, 817, 846, 1104, 1106, 1191, 1192, 1771, 1805], "ζ = 1/2": [91, 91, 103, 103, 125, 125, 142, 142, 157, 157, 181, 181, 212, 212, 237, 237, 240, 240, 284, 284, 299, 299, 318, 318, 358, 358, 410, 410, 662, 662, 674, 674, 773, 773, 833, 833, 1106, 1106, 1191, 1191, 1789, 1789]}, "(ζ, ζ, 0)": {"ζ = 0": [0, 0, 0, 87, 138, 144, 158, 158, 160, 168, 174, 179, 194, 224, 250, 250, 256, 258, 278, 291, 301, 315, 320, 320, 337, 357, 397, 417, 661, 661, 673, 675, 732, 791, 810, 851, 1103, 1106, 1191, 1192, 1762, 1810], "ζ = 1/4*": [34, 60, 62, 98, 131, 139, 149, 153, 156, 166, 174, 175, 182, 228, 242, 248, 258, 268, 274, 285, 295, 301, 312, 330, 335, 353, 405, 415, 661, 662, 674, 674, 743, 784, 833, 862, 1105, 1106, 1193, 1194, 1772, 1799], "ζ = 1/2": [-61, -61, 119, 119, 120, 120, 136, 136, 149, 149, 174, 174, 220, 220, 248, 248, 283, 283, 292, 292, 298, 298, 304, 304, 317, 317, 412, 412, 663, 663, 674, 674, 758, 758, 881, 881, 1107, 1107, 1194, 1194, 1782, 1782]}, "(0, 0, ζ)": {"ζ = 0": [0, 0, 0, 87, 87, 138, 158, 158, 160, 160, 174, 179, 194, 224, 250, 250, 256, 256, 278, 278, 291, 315, 320, 320, 337, 397, 400, 476, 661, 661, 673, 675, 732, 732, 810, 810, 1103, 1138, 1191, 1192, 1762, 1762], "ζ = 1/4*": [80, 80, 99, 99, 135, 148, 148, 174, 185, 186, 204, 211, 215, 215, 251, 251, 268, 268, 275, 289, 289, 296, 322, 322, 326, 413, 443, 487, 663, 663, 681, 684, 743, 743, 810, 810, 1111, 1137, 1189, 1192, 1740, 1740], "ζ = 1/2": [34, 34, 132, 151, 151, 166, 166, 174, 188, 196, 226, 226, 232, 234, 239, 239, 247, 268, 268, 293, 319, 319, 327, 327, 354, 387, 483, 503, 666, 666, 686, 691, 752, 752, 811, 811, 1118, 1142, 1186, 1189, 1720, 1720]}}, "density_of_states": {"bin_width_cm-1": 100, "percent_of_modes": [5, 20, 22, 14, 5, 0, 10, 6, 4, 0, 0, 10, 0, 0, 0, 0, 0, 5, 0], "percent_imaginary": 0.4}, "mean_frequency_cm-1": null, "zero_point_energy_meV_per_atom": null, "vibrational_entropy_J_per_K_mol_atoms": null, "isochoric_heat_capacity_J_per_K_mol_atoms": null}, "structure": {"cell": {"a": 6.792, "c": 3.75}, "sites": [["Li", "2a", 0, 0, 0], ["Ca", "4h", 0.1815, 0.6815, 0.5], ["C", "2d", 0, 0.5, 0], ["C", "4g", 0.3624, 0.8624, 0], ["H", "2b", 0, 0, 0.5]], "relaxed_in": "r²SCAN", "starting_structure": "a measured one from the Crystallography Open Database"}, "ground_state": {"method": "r²SCAN", "program": "our DFT code", "energy_above_hull_meV_per_atom": 0, "magnetic_order": "none"}, "notes_on_the_results": {"notes": ["There are imaginary modes at 1 of the 7 wavevectors that were calculated. The lowest calculated mode is 61i cm⁻¹ at M. It has 49% of its kinetic energy on Li, 33% on C and 18% on Ca, and moves the atoms mostly perpendicular to c. Li moves furthest. So the crystal would distort at 0 K, unless zero-point motion prevents it. Heat can make such a structure stable, which harmonic phonons can't show.", "The sums over the modes don't count as values, since they need every mode to be real. With every imaginary mode, which is 0.4% of all, taken as a real one of the same size, the sums over the zone give a mean frequency of 491 cm⁻¹, a zero-point energy of 91.2 meV per atom, and at 298 K an entropy of 18.1 and a heat capacity of 16.9 J/(K·mol of atoms). The lowest gap in the spectrum runs from 503 to 661 cm⁻¹."]}, "run_times": {"this_property": ["Our DFT code, r²SCAN single point (14 atoms, 256 k-points): 13 s on 4 vCPUs (AMD EPYC).", "Our DFT code, r²SCAN single point, 47 runs: from 10 s (14 atoms, 256 k-points) to 65 s (56 atoms, 64 k-points) on 16 vCPUs, summing to 22 min.", "Our DFT code, r²SCAN DFPT permittivity and Born charges with their ground state (14 atoms, 80 k-points, further k-points of its own for the field's response): 12 s on 16 vCPUs (AMD EPYC).", "phonopy, phonon spectrum and thermal properties from given force constants (14 atoms): 4 s on 4 vCPUs (Intel Xeon).", "phonopy, phonon density of states from given force constants (14 atoms): 3 s on 4 vCPUs (Intel Xeon).", "phonopy, phonon dispersion from given force constants (14 atoms): 2 s on 4 vCPUs (Intel Xeon).", "Together these used 6.1 vCPU-hours."]}}